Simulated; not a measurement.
{"formula": "Y3Mg3IrCuAg", "space_group": "P-6", "property": "relaxed structure and formation energy", "method": {"name": "r²SCAN", "program": "dft", "known_error": "On alloys and other crystals with few anions or none in our tests, it missed measured formation enthalpies by 0.05 eV per atom and volumes by 1.5% on average. Its competing phases and elements may have used any of our builds. Put on one zero, their energies agreed within 0.13 meV per atom in nine of ten, but about one magnetic run in fifty ended in another state."}, "notes": ["A learned potential took the relaxation's first steps, and DFT finished it. No distortion of lower symmetry was looked for, except any that an order of spins or orbitals brings, so the crystal may be unstable against one.", "The values with spin–orbit coupling rest on a further run, with no atom moved. All the others leave it out.", "The hull is built from a list of measured and predicted phases of these elements, in the same method. Most of those were relaxed by a learned potential and then loosely by DFT, which in a few left the potential's cell as it was.", "In our tests the cohesive energies of 22 transition metals missed by 0.4 eV per atom on average, and a compound carries its elements' errors in proportion.", "The states at the Fermi level are averaged over about 0.1 eV.", "Our list of phases has no other structure of this formula, so none was compared."], "structure": {"cell": {"a": 7.591, "c": 3.945}, "sites": [["Y", "3j", 0.3063, 0.0652, 0], ["Mg", "3k", 0.0908, 0.6668, 0.5], ["Ir", "1b", 0, 0, 0.5], ["Cu", "1c", "1/3", "2/3", 0], ["Ag", "1f", "2/3", "1/3", 0.5]], "relaxed_in": "r²SCAN", "before_relaxation": {"source": "a calculated one from the Open Quantum Materials Database", "space_group": "P-6", "cell": {"a": 7.584, "c": 3.97}, "sites": [["Y", "3j", 0.3066, 0.0647, 0], ["Mg", "3k", 0.0894, 0.6672, 0.5], ["Ir", "1b", 0, 0, 0.5], ["Cu", "1c", "1/3", "2/3", 0], ["Ag", "1f", "2/3", "1/3", 0.5]]}}, "values": {"formation_energy_eV_per_atom": -0.428, "energy_above_hull_meV_per_atom": 0, "cohesive_energy_eV_per_atom": 3.92, "band_gap_eV": 0.0, "states_at_fermi_level_per_eV_per_atom": 0.9, "unenhanced_sommerfeld_coefficient_mJ_per_K2_per_mol_of_atoms": 2.11, "density_g_per_cm3": 5.93, "volume_Å3_per_atom": 21.87, "magnetic_order": "none", "formation_energy_with_spin_orbit_eV_per_atom": -0.426, "band_gap_with_spin_orbit_eV": 0.0, "states_at_fermi_level_with_spin_orbit_per_eV_per_atom": 0.84, "dimensions_of_bonding": 3, "is_polar": false, "nearest_neighbours_Å": {"Mg–Cu": 2.7, "Y–Ir": 2.9, "Mg–Ag": 2.94}, "neighbours": {"Y": "2 Ir at 2.90 Å, 1 Cu at 3.13 Å, 2 Ag at 3.15 Å, 6 Mg (2 at 3.28, 2 at 3.29 and 2 at 3.45 Å) and 2 Y at 3.67 Å", "Mg": "2 Cu at 2.70 Å, 1 Ir at 2.94 Å, 1 Ag at 2.94 Å, 2 Mg at 3.19 Å and 6 Y (2 at 3.28, 2 at 3.29 and 2 at 3.45 Å)", "Ir": "6 Y at 2.90 Å and 3 Mg at 2.94 Å", "Cu": "6 Mg at 2.70 Å and 3 Y at 3.13 Å", "Ag": "3 Mg at 2.94 Å and 6 Y at 3.15 Å"}, "shortest_distances_of_other_pairs_Å": {"Ir–Ir": 3.94, "Cu–Cu": 3.94, "Ag–Ag": 3.94}, "lowest_mixture_of_other_formulas": [{"formula": "Y3Mg3Ir2Cu", "space_group": "P-62m", "share_of_atoms": 0.5, "formation_energy_eV_per_atom": -0.544, "structure_is_from": "OQMD"}, {"formula": "YMgAg", "space_group": "P-62m", "share_of_atoms": 0.333, "formation_energy_eV_per_atom": -0.284, "structure_is_from": "the Materials Project"}, {"formula": "Y2MgCu2", "space_group": "P4/mbm", "share_of_atoms": 0.106, "formation_energy_eV_per_atom": -0.232, "structure_is_from": "the Materials Project"}, {"formula": "Y5Mg13Cu5", "space_group": "Cmcm", "share_of_atoms": 0.061, "formation_energy_eV_per_atom": -0.157, "structure_is_from": "the Materials Project"}], "energy_above_that_mixture_meV_per_atom": -27}, "notes_on_the_results": {"notes": ["The formation energy is relative to hcp Y (ferromagnetic in r²SCAN, unlike the real metal; the moments lower that metal by about 40 meV per Y atom), hcp Mg, fcc Ir, fcc Cu and fcc Ag.", "No lower state came from starting with parallel or opposed spins."]}, "run_times": {"relaxation_and_ground_state": ["The learned potential PET-MAD, first guess at the structure, which DFT may not use (9 atoms): 15 s on 4 vCPUs (AMD EPYC).", "r²SCAN single point, 9 runs (9 atoms): from 13 s (225 k-points, light settings) to 22 s (225 k-points, spin-polarised, light settings) on 4 vCPUs (AMD EPYC), summing to 2.8 min.", "r²SCAN single point, 10 runs (spin-polarised, light settings): from 14 s (18 atoms, 5×5×5 k-mesh) to 46 s (18 atoms, 162 k-points) on 16 vCPUs (AMD EPYC), summing to 4.9 min.", "r²SCAN relaxation, 2 runs (9 atoms): 15 s (250 k-points, 7 steps) and 22 s (588 k-points, 5 steps) on 16 vCPUs (AMD EPYC).", "r²SCAN single point with band energies (9 atoms, 270 k-points, bands at 152 k-points): 17 s on 16 vCPUs (AMD EPYC).", "r²SCAN single point with density of states (9 atoms, 128 k-points, 1,024-point k-mesh for the density of states): 25 s on 4 vCPUs (AMD EPYC).", "r²SCAN+SOC single point with density of states (9 atoms, 128 k-points, 1,024-point k-mesh for the density of states): 27 s on 16 vCPUs (AMD EPYC).", "Together these used 1.9 vCPU-hours."]}}